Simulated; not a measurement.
{"formula": "MgPt2Zn", "space_group": "I4/mmm", "property": "optical response and colour of a metal", "method": {"name": "r²SCAN", "program": "dft", "known_error": "In our tests on 21 metals, its reflectance near 633 nm missed the measured one by 4 percentage points in the median, but by 19 to 28 in copper, TiN and AuAl₂, and in an earlier test by 38 in VN."}, "notes": ["The spectrum is that of independent particles, without local fields or spin–orbit coupling. The free electrons' damping isn't calculated, but taken as 0.1 eV. The transitions between bands are smeared by 0.1 eV, and their lifetimes, which would smooth peaks and dips, are left out.", "A reflectance is a flat surface's at normal incidence, and the colour is that of its mirror reflection in daylight. They and ε are means over polarisations. The film is free-standing and has that mean ε, and the sunlight is AM1.5G. The sphere is far smaller than the wavelength, and a value for a range is a mean over photon energy.", "The lowest plasmon is taken as the first energy at which ε₁ rises through zero with an ε₂ under 2, or under 5 if that zero is sharp. The strongest peak of energy loss can lie far higher. Over 8 eV ε₁ often grazes zero, so the plasmon can be many eV wide, and another zero could have counted. Its energy hasn't been tested against measurement."], "caution": "The crystal's structure or ground state is in some doubt; see the notes after the results.", "structure": {"cell": {"a": 4.085, "c": 7.062}, "sites": [["Mg", "2a", 0, 0, 0], ["Pt", "4d", 0, 0.5, 0.25], ["Zn", "2b", 0, 0, 0.5]], "relaxed_in": "r²SCAN", "starting_structure": "a calculated one from the Open Quantum Materials Database"}, "values": {"unscreened_plasma_energy_of_free_electrons_eV": 7.29, "least_unscreened_plasma_energy_over_polarisations_eV": 6.62, "polarisation_of_plasmon_and_onset": "along c", "lowest_plasmon_eV": 16.11, "interband_onset_eV": null, "reflectance_percent": {"450 nm": 54, "550 nm": 58, "633 nm": 61, "650 nm": 61}, "permittivity_at_633_nm": {"ε1": -6.9, "ε2": 16}, "interband_ε2": {"0.5 eV": 27, "0.75 eV": 12, "1 eV": 10, "1.25 eV": 13, "1.5 eV": 17, "2 eV": 15, "3 eV": 10, "5 eV": 6.3}, "plasmonic_quality_−ε1/ε2_at_633_nm": 0.43, "colour_CIELAB": {"L*": 81, "a*": 0, "b*": 4, "C*": 4}, "sunlight_absorbed_by_an_opaque_piece_percent": 34, "daylight_through_a_10_nm_film_percent": 29, "width_of_hyperbolic_range_eV": 0.0, "absorption_of_a_small_sphere_in_water_um2_per_um3": {"400 to 700 nm": 20, "700 to 1350 nm": 5.8}, "mean_interband_ε2_from_800_to_2500_nm": 14}, "ground_state": {"method": "r²SCAN", "program": "dft", "energy_above_hull_meV_per_atom": 0, "magnetic_order": "none"}, "notes_on_the_results": {"notes": ["The free electrons' plasma energy is 7.29 eV (6.6 across c and 8.5 along c). The plasmon is given for light polarised along c, where the crystal conducts best. That polarisation's ε₁ first rises through zero at 5.30 eV, but with an ε₂ of 5.1 that is too damped to count as a plasmon. The lowest zero that is sharp, or has little loss, is the plasmon at 16.11 eV.", "Up to 8 eV, the mean ε₂ of the transitions between bands has local peaks of 27 at 0.5 eV and 18 at 1.6 eV. For light polarised along c, the ε₂ of the transitions between bands is already over 1 at 0.3 eV, the lowest energy that is looked at, so no onset is given. A clear window, in which it stays under 1 just above the plasmon, is looked for only where the plasmon lies under 5 eV.", "At 633 nm, by axis, ε is −2.7 + 17i across c and −15 + 15i along c. Depending on the polarisation, it reflects 54% across c and 73% along c, a contrast of 19 points.", "The absorption of a small sphere of it in water has no strong, clear peak between 0.5 and 5 eV, but rises to 70 μm² per μm³ by 5 eV. The sphere's plasmon needs ε₁ near −3.5 and a small ε₂.", "From 5.30 eV to 5.63 eV, ε₁ is negative for one polarisation and positive for another, and that is the widest of several such stretches. But to count as hyperbolic it has to be larger in size than ε₂ in both, and no such range is 0.05 eV wide. Within that stretch it comes nearest at 5.48 eV, where ε is −0.36 + 5.5i across c and 0.33 + 5.1i along c.", "The remaining notes are on the crystal's structure and ground state.", "Learned potentials relaxed some other structures of this formula and put them higher, and DFT didn't calculate them, so one may still be lower."]}, "run_times": {"this_property": ["r²SCAN single point with independent-particle optics (4 atoms, 972 k-points, 486-point k-mesh for the optics, 59 bands, k·p interpolation between the k-points): 43 s on 4 vCPUs (Intel Xeon)."]}}